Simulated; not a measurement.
{"formula": "Ba4PoSe3", "space_group": "Pmmm", "property": "spin–orbit splittings at the band edges", "method": {"name": "r²SCAN with spin–orbit coupling", "program": "dft", "known_error": "In our tests on 11 semiconductors with no atom heavier than tellurium, r²SCAN's split-off energies were typically 5% under the measured ones (in Carrier and Wei, arXiv:cond-mat/0403409), while its gaps are usually too narrow, and its spin splittings have had only one test against measurement (Sakano et al., arXiv:1205.3005)."}, "notes": ["The bands, and so the gap, were made self-consistent with spin–orbit coupling, with no atom moved.", "The crystal has an inversion, which with time reversal keeps every level twofold, so no band's spins are split.", "Coordinates of k are in the reciprocal axes of the conventional cell.", "The remaining notes are on the crystal's structure and ground state.", "Nearly all the compounds of Po from which the hull is built are copies of like elements' compounds, so a missing competing phase is likelier than usual.", "Without spin–orbit coupling, the gap in r²SCAN+rVV10 of a compound of Pb, Bi or Po can be far wider than the real one, as it is in PbTe and Bi₂Te₃.", "With spin–orbit coupling a gap in r²SCAN+rVV10 is usually too narrow, so it needn't be nearer the real one than the gap without."], "caution": "Some of these results are doubtful; see the notes after them.", "structure": {"cell": {"a": 4.756, "b": 6.772, "c": 9.557}, "sites": [["Ba", "1a", 0, 0, 0], ["Ba", "1c", 0, 0, 0.5], ["Ba", "2t", 0.5, 0.5, 0.2664], ["Po", "1e", 0, 0.5, 0], ["Se", "1g", 0, 0.5, 0.5], ["Se", "2s", 0.5, 0, 0.2541]], "relaxed_in": "r²SCAN+rVV10", "starting_structure": "a guess, made by putting other elements into another crystal's structure, with its cell estimated from like compounds, by learned potentials and a fit to DFT's volumes"}, "values": {"r²SCAN_gap_without_the_coupling_eV": 1.96, "r²SCAN_gap_with_the_coupling_eV": 1.47, "valence_top_at": "Γ", "conduction_bottom_at": "zone-boundary point k = (0.5, 0, 0)", "valence_spin_splitting_meV": 0, "valence_spin_splitting_coefficient_α_eV_Å": 0, "conduction_spin_splitting_meV": 0, "conduction_spin_splitting_coefficient_α_eV_Å": 0}, "ground_state": {"method": "r²SCAN+rVV10", "program": "dft", "energy_above_hull_meV_per_atom": 32, "magnetic_order": "none"}, "notes_on_the_results": {"notes": ["Without the coupling, the valence edge at Γ has three levels within 197 meV. With it, the second pair of levels there lies 207 meV lower than the first, and the third 806 meV lower. The closest fit to one threefold level has a split-off energy of 689 meV. That doesn't count as a value, since without the coupling another level lies only 264 meV beyond them, and may be among those pairs.", "Without the coupling, the conduction edge isn't a threefold level that lies clear of the other bands, so it gets no split-off energy."]}, "run_times": {"this_property": ["r²SCAN single point, 2 runs (8 atoms): 13 s (36 k-points) and 23 s (120 k-points) on 4 vCPUs (Intel Xeon).", "r²SCAN single point with band energies, 2 runs (8 atoms, 36 k-points): 21 s (bands at 18 k-points) and 44 s (bands at 72 k-points) on 4 vCPUs (Intel Xeon).", "r²SCAN+SOC single point with band energies (8 atoms, 36 k-points, with a search for the band edges over many further k-points): 7.4 min on 16 vCPUs (Intel Xeon).", "Together these used 2.1 vCPU-hours."]}}